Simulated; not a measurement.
{"formula": "RbSiTe3", "space_group": "P-1", "property": "orbital make-up of the electronic states", "method": {"name": "r²SCAN+rVV10, with Löwdin's projections of the states", "program": "our DFT code", "known_error": "In our tests on 61 crystals, our DFT code and VASP agreed within 0.05 eV on a centre and 1 point on a share nine times in ten, but another choice of orbitals often changes a share by 10 to 60% of itself, and typically moves a centre by 0.1 eV, or by 0.3 for an early metal's d and 0.7 for a metal's p."}, "notes": ["Our DFT code projects the states on free atoms' orbitals, made orthogonal by Löwdin's method, and our own script averages over energy, so counts and shares are approximate.", "A shell's centre is the mean energy of the middle 80% of its filled states, over all its element's atoms, and its marks are the means around their 10% and 90% points. Its count includes its share of the bonds, so a formally empty shell has one too.", "Energies are from the valence-band top, and states are counted down to −17 eV. A shell may have gaps between its marks, so its centre is a mean and needn't be a level. Weight in a distant band can pull a mark far out, and the centre too.", "The shares of the highest filled and the lowest empty state are means over any states that are degenerate with them. Those within 0.3 eV can differ, since a flatter band nearby can outweigh that state.", "The rest of the states lies in shells that aren't named, such as most elements' outer s, or in no orbital, as between the atoms. Most metals' empty p shells aren't projected on, so their neighbours' counts and shares take in part of that weight.", "These states are calculated without spin–orbit coupling, which would split Rb 4p and Te 5p.", "The remaining notes are on the crystal's structure and ground state.", "The crystal lies 13 meV per atom above another structure of this formula, one built by analogy with a form of CsSiTe₃, in space group Cc.", "The gap in r²SCAN+rVV10 is typically 20 to 30% too narrow, by our tests."], "values": {"filled_shells": {"Rb 4p": {"electrons_per_atom": 6.0, "centre_eV": -11.1, "lower_mark_eV": -11.3, "upper_mark_eV": -10.8}, "Si 3p": {"electrons_per_atom": 2.5, "centre_eV": null, "lower_mark_eV": null, "upper_mark_eV": -2.0}, "Te 5s": {"electrons_per_atom": 1.8, "centre_eV": -10.56, "lower_mark_eV": -12.5, "upper_mark_eV": -5.6}, "Te 5p": {"electrons_per_atom": 4.4, "centre_eV": -2.08, "lower_mark_eV": -5.1, "upper_mark_eV": -0.4}}, "shares_within_0.3_eV_of_the_valence_band_top_percent": {"Te 5p": 93, "Si 3p": 2, "Te 5s": 1, "the rest": 4}, "shares_within_0.3_eV_of_the_conduction_band_bottom_percent": {"Te 5p": 54, "Si 3p": 15, "Te 5s": 4, "the rest": 27}, "shares_of_the_highest_filled_state_percent": {"Te 5p": 95, "Te 5s": 1, "the rest": 3}, "shares_of_the_lowest_empty_state_percent": {"Te 5p": 52, "Si 3p": 19, "Te 5s": 6, "the rest": 23}}, "structure": {"cell": {"a": 7.273, "b": 7.912, "c": 7.704, "alpha": 104.04, "beta": 101.67, "gamma": 114.87}, "sites": [["Rb", "2i", 0.223, 0.3283, 0.1985], ["Si", "2i", 0.1473, 0.8841, 0.4422], ["Te", "2i", 0.2149, 0.6705, 0.6164], ["Te", "2i", 0.2543, 0.2204, 0.6909], ["Te", "2i", 0.2976, 0.8853, 0.1835]], "relaxed_in": "r²SCAN+rVV10", "starting_structure": "a calculated one from the Alexandria database"}, "ground_state": {"method": "r²SCAN+rVV10", "program": "our DFT code", "energy_above_hull_meV_per_atom": 13, "magnetic_order": "none"}, "notes_on_the_results": {"notes": ["Part of Si 3p lies far down, among the s bands, which pull its lower mark down to −11.2 eV, and can pull its centre too, which comes out at −4.79 eV, so neither is given as a value.", "The highest energy at which Rb 4p holds most of the states is −10.87 eV, with no empty range between that and the next filled states."]}, "run_times": {"this_property": ["Our DFT code, r²SCAN+rVV10 single point with density of states (10 atoms, 4×4×4 k-mesh, 648-point k-mesh for the density of states): 77 s on 16 vCPUs (Intel Xeon)."]}}